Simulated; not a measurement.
{"material": "amorphous SiO₂/largely crystalline HfO₂ with an oxide layer of 50% Ba and 50% Th", "family": "dipole layers between amorphous silica and largely crystalline hafnia", "design": {"dopant": "Ba", "codopant": "Th", "share": 50}, "added_cations_1e14_per_cm2": {"Ba": 3.63, "Th": 3.63}, "method": "Learned potentials made this structure. NEP89 quenched the two films, and PET-MAD relaxed them, and then, with every mass set to 25 u, melted the middle of the stack at 5000 K, held it at 3200 K for 4.5 ps, cooled it to 1400 K in 9 ps and then to 100 K, and relaxed it. r²SCAN at 500 eV (PAW, Γ point, dipole correction) then relaxed it for up to 12 steps, towards 0.12 eV/Å. Atoms tagged 0 stayed where the potentials put them, and those tagged 2 moved as one body. The undoped stacks' and crystalline oxides' values were calculated beforehand in the DFT code, with the same PAW files. A threshold shift is the vacuum step of a blank, which is the same stack with a layer of HfO₂, less this stack's.", "check_against_measurements": "This method missed its check: for six elements, differences between mean shifts were 0.32 V off, where 0.25 was allowed and predicting no change gives 0.44. That supports a large change's direction, and not its size. The other quantities are unchecked. No measured shift was compared for Ba. No measured shift was compared for Th.", "limits": "There is no silicon channel, gate metal or fixed charge, and the layer was put at the interface by hand. The potentials have no explicit long-range electrostatics. PET-MAD's energies favour large dipoles more than r²SCAN's do, so it probably exaggerates differences between layers. The slab's free faces can set its gap. The melt's height is fixed by an assumed volume for each oxide, which the added thickness mostly repeats.", "note": "This is one small glass. Its step scatters from glass to glass by 0.6 to 1.2 V, depending on the layer, so only the mean of many is a prediction. A state's shares are as the DFT code divides it among the atoms, and another division would give other shares.", "zero_of_the_shifts": "The blank only adds HfO₂ to HfO₂, which should shift nothing, yet its vacuum step lies 0.26 ± 0.05 V from that of the stack with no layer, for an unknown cause. So the zero of these shifts is unsure by about that much, and those from the blank were mostly more negative than the measured ones.", "threshold_shift_of_all_cells_V": {"mean": -1.018, "standard_error": 0.074, "cells": 128, "mean_from_the_stack_with_no_layer": -0.753}, "r2SCAN": {"vacuum_step_hafnia_less_silica_eV": -1.483, "slab_gap_eV": 3.918, "highest_filled_state_shares": {"O": 0.93, "Si": 0.05, "Hf": 0.0, "Ba": 0.02, "Th": 0.0}, "lowest_empty_state_shares": {"O": 0.4, "Si": 0.0, "Hf": 0.6, "Ba": 0.0, "Th": 0.0}, "threshold_shift_V": 0.476, "largest_force_left_eV_per_angstrom": 0.214, "dopants": {"Ba": {"effective_coordination_number": 6.24, "oxygen_bond_angstrom": 2.751, "share_of_its_oxygens_on_Si": 0.46, "share_of_its_oxygens_on_Hf": 0.71}, "Th": {"effective_coordination_number": 5.66, "oxygen_bond_angstrom": 2.322, "share_of_its_oxygens_on_Si": 0.55, "share_of_its_oxygens_on_Hf": 0.55}}, "Si_O_Si_bridges": 39, "oxygens_on_one_Si": 18, "O_O_bonds": 0}, "structure_from_the_learned_potentials": {"cell_angstrom": [10.5, 10.5, 30.0], "elements": "O Si O Si O O O O O O Si O Si O O O O Si O Si O O O Si O O Si O O O O Si Si Si O O Si O Si O O O O O O O Si Si Si O Si O Si Si O Si O O O O Si O Si Si O O O O O O Si O O Hf O O Hf Hf Hf Hf O Hf O O Hf O Hf Hf Hf Hf O Hf O O O Hf O O Hf Hf O O O O O O O O O O O Hf Hf O O O O O Hf O Hf Hf O Hf Hf O O O Hf O O O O O O O Hf O O O O O O O Ba O Ba O Th O O O Ba O Th O O O O O Th Th O Ba", "tags": "01110011101001001010010001100110000011100011000111010000011110111111101121121222211212222111122112211222212212121121222121121112222112111112121111111111111111111111", "positions_angstrom": [[3.092, 1.121, 7.757], [9.874, 8.624, 11.635], [5.023, 6.066, 10.199], [7.07, 8.969, 11.35], [2.183, 6.984, 5.966], [3.866, 6.94, 8.006], [0.858, 3.623, 11.464], [10.161, 8.311, 10.04], [1.588, 2.603, 9.173], [9.058, 6.115, 8.675], [2.848, 0.944, 11.527], [5.565, 9.463, 7.598], [1.804, 0.98, 8.722], [0.198, 5.946, 10.701], [3.583, 2.873, 5.943], [0.832, 9.074, 6.604], [6.529, 2.87, 10.259], [8.568, 6.41, 7.164], [2.144, 0.274, 10.157], [7.041, 9.083, 8.16], [3.903, 4.361, 8.24], [0.425, 7.978, 12.649], [1.005, 6.893, 8.277], [4.42, 4.039, 6.725], [9.868, 6.897, 6.275], [4.887, 9.668, 14.395], [8.702, 0.816, 11.902], [9.535, 0.22, 5.596], [8.294, 2.97, 8.225], [3.242, 2.519, 11.15], [8.342, 8.087, 11.864], [8.001, 0.454, 6.129], [0.483, 0.132, 6.331], [3.167, 1.306, 6.152], [6.786, 10.088, 5.391], [8.024, 4.979, 6.542], [5.991, 6.321, 17.36], [10.011, 5.08, 13.023], [8.895, 5.004, 14.347], [7.524, 7.674, 7.406], [7.779, 2.079, 5.95], [0.487, 0.898, 7.777], [7.002, 8.896, 9.743], [9.91, 10.22, 11.877], [7.997, 10.326, 7.658], [5.934, 3.531, 6.932], [3.774, 6.914, 6.362], [8.037, 2.888, 9.857], [2.16, 3.496, 10.369], [3.313, 8.218, 12.876], [7.532, 3.424, 6.874], [4.57, 5.972, 16.632], [3.947, 5.738, 9.113], [5.308, 9.598, 6.001], [4.627, 8.132, 5.65], [0.841, 7.464, 6.753], [4.285, 0.281, 5.584], [8.92, 1.689, 10.557], [5.754, 8.468, 12.108], [7.295, 0.009, 11.806], [1.929, 3.7, 17.685], [4.343, 5.45, 5.898], [10.329, 6.836, 9.393], [4.558, 9.256, 12.87], [9.385, 9.568, 15.428], [6.682, 7.696, 16.825], [2.667, 5.051, 10.189], [1.912, 1.077, 12.845], [5.868, 6.287, 19.011], [1.712, 0.873, 5.519], [10.066, 4.642, 11.427], [8.746, 1.559, 13.345], [3.715, 3.128, 22.603], [5.164, 9.838, 16.435], [8.659, 3.403, 19.339], [8.916, 8.374, 24.557], [2.683, 6.891, 16.892], [10.212, 3.123, 24.185], [2.301, 8.375, 23.084], [4.964, 3.123, 24.187], [6.436, 10.123, 22.795], [7.394, 1.063, 18.289], [3.303, 3.424, 18.472], [8.965, 6.622, 22.599], [8.9, 1.004, 15.307], [8.915, 1.376, 24.557], [10.212, 6.622, 24.185], [10.214, 10.122, 24.186], [7.55, 1.373, 23.081], [1.306, 6.777, 19.769], [2.358, 7.993, 20.918], [3.662, 3.087, 20.453], [2.147, 3.244, 16.15], [8.964, 10.122, 22.6], [3.667, 8.376, 24.56], [6.72, 4.336, 19.388], [8.665, 2.114, 17.008], [3.666, 4.88, 24.561], [2.3, 4.876, 23.086], [4.27, 6.525, 20.526], [6.922, 4.897, 17.297], [0.857, 4.874, 24.607], [3.666, 1.376, 24.56], [8.916, 4.875, 24.558], [1.187, 6.625, 22.796], [1.898, 6.914, 15.023], [8.966, 3.124, 22.599], [6.109, 8.372, 24.605], [10.088, 1.125, 20.463], [6.438, 3.123, 22.796], [10.255, 8.146, 20.3], [4.964, 10.122, 24.186], [9.152, 9.89, 20.457], [8.784, 9.912, 18.459], [6.108, 1.373, 24.608], [1.337, 5.224, 17.609], [1.187, 3.124, 22.798], [1.187, 10.125, 22.797], [7.551, 4.873, 23.082], [7.424, 0.689, 20.52], [2.299, 1.375, 23.086], [8.813, 6.635, 20.507], [10.433, 5.32, 20.38], [7.55, 8.374, 23.082], [5.626, 10.163, 20.585], [0.963, 7.796, 17.878], [6.124, 2.594, 18.605], [3.715, 10.125, 22.602], [4.963, 6.623, 24.185], [6.436, 6.623, 22.795], [3.716, 6.626, 22.601], [7.64, 5.092, 21.017], [7.73, 8.403, 20.972], [0.858, 8.374, 24.609], [0.674, 2.99, 18.492], [4.384, 1.187, 20.434], [0.033, 3.009, 20.505], [2.543, 4.983, 20.94], [1.917, 2.102, 20.75], [0.858, 1.373, 24.609], [9.62, 3.688, 15.083], [6.108, 4.872, 24.607], [4.978, 8.353, 20.673], [5.833, 10.168, 18.557], [2.483, 10.401, 18.879], [2.722, 4.45, 13.532], [1.649, 9.627, 14.685], [6.98, 0.433, 16.291], [1.182, 2.916, 14.089], [0.37, 1.267, 15.309], [3.164, 6.594, 18.895], [7.426, 4.794, 13.86], [4.925, 3.145, 16.258], [3.995, 0.814, 16.663], [2.043, 6.427, 12.888], [9.187, 6.113, 15.542], [3.515, 8.679, 16.885], [5.104, 4.52, 20.597], [8.737, 4.187, 10.7], [8.784, 6.367, 18.492], [9.058, 8.059, 16.963], [9.398, 4.301, 17.376], [4.134, 0.059, 11.952], [5.737, 4.423, 11.916]]}, "structure_after_r2SCAN": {"cell_angstrom": [10.5, 10.5, 30.0], "elements": "O Si O Si O O O O O O Si O Si O O O O Si O Si O O O Si O O Si O O O O Si Si Si O O Si O Si O O O O O O O Si Si Si O Si O Si Si O Si O O O O Si O Si Si O O O O O O Si O O Hf O O Hf Hf Hf Hf O Hf O O Hf O Hf Hf Hf Hf O Hf O O O Hf O O Hf Hf O O O O O O O O O O O Hf Hf O O O O O Hf O Hf Hf O Hf Hf O O O Hf O O O O O O O Hf O O O O O O O Ba O Ba O Th O O O Ba O Th O O O O O Th Th O Ba", "tags": "01110011101001001010010001100110000011100011000111010000011110111111101121121222211212222111122112211222212212121121222121121112222112111112121111111111111111111111", "positions_angstrom": [[3.092, 1.121, 7.757], [9.883, 8.606, 11.609], [5.021, 6.049, 10.197], [7.085, 8.925, 11.334], [2.183, 6.984, 5.966], [3.866, 6.94, 8.006], [0.811, 3.562, 11.333], [10.17, 8.308, 10.011], [1.6, 2.611, 9.106], [9.058, 6.115, 8.675], [2.904, 0.917, 11.448], [5.565, 9.463, 7.598], [1.804, 0.98, 8.722], [0.182, 5.904, 10.65], [3.583, 2.873, 5.943], [0.832, 9.074, 6.604], [6.484, 2.779, 10.217], [8.568, 6.41, 7.164], [2.131, 0.25, 10.128], [7.041, 9.083, 8.16], [3.903, 4.361, 8.24], [0.43, 7.937, 12.594], [1.005, 6.893, 8.277], [4.42, 4.039, 6.725], [9.868, 6.897, 6.275], [4.812, 9.613, 14.236], [8.711, 0.791, 11.78], [9.535, 0.22, 5.596], [8.294, 2.97, 8.225], [3.26, 2.5, 11.058], [8.361, 8.054, 11.843], [8.001, 0.454, 6.129], [0.483, 0.132, 6.331], [3.167, 1.306, 6.152], [6.786, 10.088, 5.391], [8.024, 4.979, 6.542], [5.832, 6.124, 17.036], [9.973, 4.986, 12.917], [8.799, 4.945, 14.174], [7.524, 7.674, 7.406], [7.779, 2.079, 5.95], [0.487, 0.898, 7.777], [7.035, 8.876, 9.729], [9.924, 10.206, 11.823], [7.997, 10.326, 7.658], [5.934, 3.531, 6.932], [3.774, 6.914, 6.362], [7.99, 2.831, 9.821], [2.16, 3.478, 10.315], [3.254, 8.224, 12.654], [7.532, 3.424, 6.874], [4.417, 5.77, 16.301], [3.947, 5.738, 9.113], [5.308, 9.598, 6.001], [4.627, 8.132, 5.65], [0.841, 7.464, 6.753], [4.285, 0.281, 5.584], [8.907, 1.612, 10.412], [5.759, 8.396, 12.037], [7.315, -0.038, 11.8], [1.75, 3.521, 17.457], [4.343, 5.45, 5.898], [10.321, 6.839, 9.373], [4.53, 9.208, 12.712], [9.167, 9.462, 15.138], [6.525, 7.506, 16.531], [2.655, 5.043, 10.167], [1.992, 1.024, 12.773], [5.652, 6.085, 18.69], [1.712, 0.873, 5.519], [10.026, 4.587, 11.327], [8.77, 1.658, 13.145], [3.45, 2.858, 22.244], [5.066, 9.748, 16.267], [8.252, 3.022, 18.975], [8.65, 8.105, 24.198], [2.583, 6.727, 16.612], [9.947, 2.854, 23.826], [2.036, 8.106, 22.725], [4.699, 2.854, 23.828], [6.171, 9.854, 22.436], [7.342, 1.094, 18.072], [3.136, 3.248, 18.2], [8.699, 6.353, 22.24], [8.753, 0.887, 15.059], [8.65, 1.107, 24.198], [9.947, 6.353, 23.826], [9.948, 9.853, 23.827], [7.284, 1.104, 22.722], [1.035, 6.442, 19.393], [2.118, 7.668, 20.562], [3.557, 2.755, 20.115], [1.971, 3.136, 15.913], [8.699, 9.853, 22.241], [3.401, 8.107, 24.201], [6.416, 4.116, 19.063], [8.674, 1.948, 16.766], [3.401, 4.611, 24.202], [2.035, 4.607, 22.726], [4.03, 6.331, 20.199], [6.731, 4.686, 16.987], [0.591, 4.604, 24.248], [3.401, 1.107, 24.201], [8.651, 4.606, 24.199], [0.922, 6.356, 22.437], [1.817, 6.803, 14.784], [8.701, 2.854, 22.24], [5.844, 8.103, 24.246], [9.954, 0.905, 20.208], [6.172, 2.854, 22.437], [10.012, 7.882, 19.987], [4.698, 9.853, 23.827], [8.989, 9.69, 20.142], [8.626, 9.819, 18.174], [5.843, 1.104, 24.249], [1.112, 5.037, 17.415], [0.922, 2.854, 22.439], [0.922, 9.856, 22.438], [7.285, 4.604, 22.723], [7.305, 0.537, 20.296], [2.034, 1.106, 22.726], [8.518, 6.432, 20.151], [10.09, 5.005, 19.938], [7.284, 8.105, 22.723], [5.574, 9.89, 20.204], [0.816, 7.624, 17.603], [5.779, 2.386, 18.33], [3.45, 9.856, 22.242], [4.698, 6.354, 23.826], [6.171, 6.354, 22.436], [3.45, 6.357, 22.242], [7.394, 4.856, 20.658], [7.447, 8.219, 20.593], [0.593, 8.105, 24.25], [0.527, 2.774, 18.276], [4.323, 0.906, 20.173], [0.023, 2.755, 20.274], [2.156, 4.622, 20.596], [1.822, 1.725, 20.492], [0.593, 1.104, 24.25], [9.476, 3.642, 14.951], [5.843, 4.603, 24.248], [4.676, 8.176, 20.219], [5.826, 9.997, 18.245], [2.356, 9.865, 18.849], [2.632, 4.355, 13.34], [1.652, 9.558, 14.592], [6.78, 0.523, 16.023], [1.003, 2.827, 13.88], [0.226, 1.142, 15.049], [2.941, 6.298, 18.595], [7.348, 4.735, 13.643], [4.711, 2.9, 15.932], [3.769, 0.601, 16.474], [2.061, 6.355, 12.66], [9.069, 6.074, 15.327], [3.449, 8.469, 16.698], [4.831, 4.32, 20.325], [8.688, 4.131, 10.641], [8.545, 6.222, 18.159], [8.882, 7.948, 16.673], [9.223, 4.148, 17.215], [4.218, 0.048, 11.79], [5.605, 4.304, 11.869]]}, "run_times": ["melt and quench of 2 cells with the learned potential PET-MAD, 64 runs (164 atoms): 2,105 to 6,146 s each on 4 vCPUs (AMD EPYC, Intel Xeon).", "r²SCAN relaxation, 128 runs (164 atoms): 163 to 2,644 s each on 16 vCPUs (AMD EPYC, Intel Xeon).", "HSE06 single point, 4 runs (164 atoms): 470 to 730 s each on 16 vCPUs (AMD EPYC, Intel Xeon)."]}